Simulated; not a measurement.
{"formula": "Ca2NiAuN", "space_group": "P4/mmm", "property": "magnetic moments under pressure", "method": {"name": "r²SCAN, from cells of slightly less and more volume with the shape and atoms relaxed, at 0 K", "program": "dft", "known_error": "In our tests of r²SCAN on three strongly magnetic metals, the net moment's fall with pressure was within 12% of the measured one in two of them, but three times too small in YFe₂, and in 29 crystals whose d ln m/d ln V was 1 or more, another meta-GGA found no magnetic order in half, and typically differed by a factor of two in the rest."}, "notes": ["The values leave out spin–orbit coupling."], "caution": "The crystal's structure or ground state is in some doubt; see the notes after the results.", "values": {"log_moment_slope_with_log_volume": 0.76, "hydrostatic_bulk_modulus_GPa": 80.5}, "structure": {"cell": {"a": 4.987, "c": 3.596}, "sites": [["Ca", "2e", 0, 0.5, 0.5], ["Ni", "1a", 0, 0, 0], ["Au", "1c", 0.5, 0.5, 0], ["N", "1b", 0, 0, 0.5]], "relaxed_in": "r²SCAN", "starting_structure": "a calculated one from the Alexandria database"}, "ground_state": {"method": "r²SCAN", "program": "dft", "energy_above_hull_meV_per_atom": 23, "magnetic_order": "antiferromagnetic"}, "notes_on_the_results": {"notes": ["With 2% less and more volume (steps of 0.02 in ln V), and the shape and atoms relaxed, in the same magnetic order, the pressure changes by +1.68 and −1.54 GPa, which is a bulk modulus of 80.5 GPa. Each 1% of volume changes a by 0.42% and c by 0.16%.", "The integral of the spin density's size, which is 0.19 μB per atom, changes by −1.51% when squeezed and by +1.51% when stretched, so d ln m/d ln V is 0.76.", "The remaining notes are on the crystal's structure and ground state.", "Only some starts reach its moments, and DFT often gives such a metal moments that the real one lacks, so this one's may not be real."]}, "run_times": {"this_property": ["r²SCAN relaxation in a fixed cell, 5 runs (10 atoms, 504 k-points, spin-polarised, 1 step): 14 to 20 s each on 16 vCPUs (AMD EPYC), summing to 87 s."]}}